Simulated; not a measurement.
{"step": "Si–F → bare Si + F in a nearby bond", "site": "a dangling bond on Si, backed by two O and one Si", "place": "0.9 Å into the amorphous SiO₂ from interface 1, Si(001) under SiO₂", "stack": "SiO₂ on Si(001) (model 2)", "series": ["F that leaves one passivated site, to end in a nearby bond (at H134, a dangling bond on Si, backed by two O and one Si) in a stack of SiO₂ on Si(001) (model 2), by the charge"], "model": "The clean cell has 257 atoms and is 12.2 × 12.2 Å in the plane. It repeats 18 Å of Si and 12 Å of amorphous SiO₂, with no vacuum. In the plane the Si has r²SCAN's lattice constant (a = 5.444 Å). The film is one small, fully bonded network of about 2.2 g/cm³, which stands in for the glass. The channel's atoms with one, two and three bonds to O number 5, 4 and 3 at interface 1, and 3, 4 and 5 at interface 2. The cell is one of 48 networks that were annealed by switching bonds under a model of springs, with six H atoms on chosen sorts of site. The learned potential PET-MAD relaxed the lowest, and r²SCAN chose among eight for a low energy, a clean gap, a small field in the channel and a usual density. The cell was aged until 47 anneals and pushes with PET-MAD proposed nothing that r²SCAN put 0.01 eV lower. r²SCAN then relaxed its atoms and its period. A real interface has many local structures, and this is only one.", "method": "Plane-wave PAW DFT in our DFT code, with waves that fade out about a cutoff of 510 eV and end at 561, the one k-point (¼, ¼, ¼) and 0.01 eV of Gaussian smearing. A model of springs sketched routes for this step, with its possible partners and the sides from which they meet. A learned potential followed those, and proposed 2 routes. The meta-GGA r²SCAN took a single point at each one's top, and relaxed the ends of each, with all atoms free in a fixed lattice. It ran a climbing-image nudged elastic band of five inner images on 2 of them, and the one with about the lowest top is given, with a preference for the named bonds and for low ends. The screened hybrid HSE06 then relaxed that route's ends and band again. The values in the double range-separated hybrid HISS are single points on HSE06's structures. The values in the GGA RPBE are single points on r²SCAN's structures. The periodic images of each stage's fitted dipole are removed by this study's own model of layered dielectrics. Every functional's start, top and end were solved with a search for lower electronic states. This is one step at one site of one model, and another mechanism can be lower. The energies have no vibrations, tunnelling or temperature.", "known_errors": "Against 10 measured activation energies of H₂'s reaction with dangling bonds and of the H's loss, with zero-point terms, HSE06 was 0.35 eV off on average (16% of their size). That missed our marks, but beat predicting no change between like cases. The others' mean misses were: HISS 0.36 eV (17%), r²SCAN 0.39 eV (18%). At the Si and Ge of a channel, its barriers counted from H₂ in the gas were on average 0.33 eV too low (21%), and its energies to free an H atom 0.48 eV too high (18%). Some of the measured barriers count from H₂ dissolved in the oxide, which could move that first error by 0.1 eV (6%) either way. Those are all in Si, SiGe, SiC or SiO₂, and no other material's, passivant's or step's energy was checked. In 162 cases drawn at random, a wider search from another seed found a top over 0.1 eV lower in r²SCAN for 11, by up to 1.05 eV (65% of its barrier). In 124 cases, VASP's r²SCAN barrier on the same structures differed by 0.01 eV on average (0.9%). A site alone was relaxed once from the clean stack's structure, with no search for lower forms. ", "notes": ["In HSE06 and r²SCAN the end lies under 0.03 eV below the top, and so is hardly a minimum.", "In r²SCAN the path passes a well of at least 2.02 eV, which may come from a detour of the band, and only one of its tops was climbed."], "conventions": "The reaction energy is the end's less the start's. Each is this route's own local minimum, with the reactants or the products side by side, and their lowest form can lie well under it. Atoms keep their numbers in the clean stack, but for added ones and the site's own H, which follow those, and z runs across the layers. Each near atom is given in one periodic image, so a bond may cross the cell's edge. An IAO charge is an atom's charge in our DFT code's intrinsic atomic orbitals.", "bonds_in_HSE06": {"broken": ["Si126–Si146", "Si133–F258"], "formed": ["Si126–F258", "Si146–F258"]}, "barrier_eV": {"HSE06": 3.13, "HISS": 3.28, "r²SCAN": 3.12, "RPBE": 3.16}, "reverse_barrier_eV": {"HSE06": 0.0, "HISS": 0.0, "r²SCAN": 0.02, "RPBE": 0.05}, "reaction_energy_eV": {"HSE06": 3.13, "HISS": 3.28, "r²SCAN": 3.11, "RPBE": 3.11}, "agreement_of_the_functionals": {"spread_of_the_barrier": "0.16 eV, or 5% of HSE06's barrier", "all_give_the_reaction_energy_one_sign": true}, "paths": {"HSE06": {"distance_along_it_angstrom": [0.0, 1.78, 3.29, 4.83, 6.23, 8.08, 8.48], "uncorrected_energy_eV": [0.0, 0.36, 2.43, 2.74, 2.86, 3.13, 3.13], "lengths_angstrom": {"Si126–Si146": [2.33, 2.36, 2.41, 3.53, 3.71, 3.55, 3.54], "Si126–F258": [3.21, 2.97, 2.65, 2.84, 2.58, 1.94, 1.96], "Si133–F258": [1.6, 1.61, 2.5, 3.02, 2.92, 2.99, 3.01], "Si146–F258": [3.13, 2.63, 1.75, 1.59, 1.59, 1.62, 1.62]}}, "r²SCAN": {"distance_along_it_angstrom": [0.0, 1.82, 3.69, 7.05, 8.6, 10.53, 11.25], "uncorrected_energy_eV": [0.0, 2.03, 0.01, 2.74, 2.75, 3.12, 3.11], "lengths_angstrom": {"Si126–Si146": [2.33, 2.32, 2.33, 2.91, 3.73, 3.55, 3.53], "Si126–F258": [3.21, 2.65, 3.21, 2.65, 2.68, 1.95, 1.98], "Si133–F258": [1.6, 2.36, 1.6, 3.06, 2.95, 2.99, 3.02], "Si146–F258": [3.12, 1.87, 3.08, 1.62, 1.59, 1.62, 1.63]}}}, "rates": {"about": "Estimates as (kT/h) exp(−barrier/kT), with any zero-point term above, and with no entropy or tunnelling. They are for atoms that already lie as at that end, so the supply of a reactant isn't in them. A barrier under 0.15 eV has none, nor has a path with no top between its ends, or an end that is held or that lies over a dip. The isotope ratio is from the harmonic partition functions of the modes above. An error of 0.1 eV is a factor of 18 at 125 °C, and of 6 at 400 °C.", "forward at 125 °C": {"log10_per_second": {"HSE06": -26.7, "HISS": -28.6, "r²SCAN": -26.6, "RPBE": -27.1}, "spread_in_decades": 2.0}, "forward at 400 °C": {"log10_per_second": {"HSE06": -10.3, "HISS": -11.4, "r²SCAN": -10.2, "RPBE": -10.5}, "spread_in_decades": 1.2}}, "electrons_in_HSE06": {"gap of Si, eV": 1.13, "start": {"iao_charges": {"F258": -0.55, "Si133": 1.52, "Si126": -0.2, "Si146": 1.48}}, "top": {"iao_charges": {"F258": -0.48, "Si133": 0.83, "Si126": 0.17, "Si146": 1.88}, "localised orbitals over the valence edge of Si": [{"eV": 0.04, "spin": "both", "filling": 1.0, "largest_shares": {"Si133": 0.32, "Si126": 0.21, "Si116": 0.05, "Si117": 0.05}}]}, "end": {"iao_charges": {"F258": -0.48, "Si133": 0.82, "Si126": 0.16, "Si146": 1.88}, "localised orbitals over the valence edge of Si": [{"eV": 0.03, "spin": "both", "filling": 1.0, "largest_shares": {"Si133": 0.32, "Si126": 0.21, "Si117": 0.05, "Si116": 0.05}}]}}, "ends_in_HSE06": {"start": [{"atom": "F258", "bonds_angstrom": {"Si133": 1.596}}, {"atom": "Si133", "bonds_angstrom": {"F258": 1.596, "O234": 1.626, "O215": 1.633, "Si126": 2.441}, "bond_angles_degrees": [102.1, 103.5, 104.8, 110.5, 116.5, 117.2]}, {"atom": "Si126", "bonds_angstrom": {"Si146": 2.331, "Si116": 2.403, "Si133": 2.441, "Si117": 2.456}, "bond_angles_degrees": [95.3, 104.6, 106.5, 106.9, 119.4, 121.4]}, {"atom": "Si146", "bonds_angstrom": {"O209": 1.606, "O244": 1.613, "O220": 1.62, "Si126": 2.331}, "bond_angles_degrees": [107.0, 107.8, 108.6, 108.9, 109.7, 114.7]}], "end": [{"atom": "F258", "bonds_angstrom": {"Si146": 1.624, "Si126": 1.957}, "bond_angles_degrees": [162.3]}, {"atom": "Si133", "bonds_angstrom": {"O234": 1.657, "O215": 1.671, "Si126": 2.608}, "bond_angles_degrees": [102.3, 109.2, 110.2]}, {"atom": "Si126", "bonds_angstrom": {"F258": 1.957, "Si116": 2.403, "Si117": 2.418, "Si133": 2.608}, "bond_angles_degrees": [81.1, 87.4, 90.8, 109.0, 121.2, 128.4]}, {"atom": "Si146", "bonds_angstrom": {"O209": 1.58, "O220": 1.582, "O244": 1.587, "F258": 1.624}, "bond_angles_degrees": [99.4, 105.7, 106.6, 112.6, 113.2, 117.4]}]}, "near_atoms_in_HSE06_angstrom": {"start": {"F258": [0.68, -1.83, 2.41], "Si146": [-0.33, 0.64, 0.79], "Si126": [0.4, -1.01, -0.68], "O209": [-0.36, 2.02, -0.03], "O220": [-1.82, 0.4, 1.39], "O244": [0.71, 0.79, 2.01], "Si133": [0.94, -2.63, 1.06], "Si116": [-1.48, -1.42, -2.12], "Si117": [2.15, 0.0, -2.08], "Si155": [-0.79, 3.19, -1.07], "O211": [3.57, -0.81, 0.94], "Si140": [1.78, 1.69, 2.79], "Si162": [-2.7, 0.29, 2.74], "O234": [-0.07, -3.9, 1.22], "O215": [2.5, -3.13, 1.16], "O224": [1.57, 3.21, 2.28], "O197": [-1.81, 0.72, 4.0], "Si153": [3.91, -2.33, 1.3], "Si105": [-0.82, -3.02, -3.74], "Si107": [2.79, -1.81, -3.54], "O256": [1.52, -4.32, -1.82], "O243": [-2.25, -3.71, 2.73], "Si9": [-0.95, -4.63, 2.39], "Si115": [0.01, -4.78, -2.44], "O246": [-0.02, -4.99, 3.68]}, "top, those over 0.1 Å from the start": {"F258": [0.0, 0.0, 0.0], "Si146": [-0.46, 1.05, 1.14], "Si126": [0.66, -1.46, -1.1], "O209": [-0.42, 2.39, 0.32], "O220": [-1.93, 0.6, 1.52], "O244": [0.58, 0.91, 2.33], "Si133": [0.94, -2.53, 1.28], "Si116": [-1.46, -1.41, -2.24], "Si117": [2.2, 0.01, -2.23], "Si155": [-0.77, 3.27, -1.02], "O211": [3.64, -0.86, 0.86], "Si140": [1.85, 1.75, 2.91], "Si162": [-2.81, 0.34, 2.85], "O234": [0.02, -3.9, 1.39], "O215": [2.5, -3.12, 1.45], "O197": [-1.9, 0.7, 4.11], "O256": [1.56, -4.4, -1.89], "O246": [-0.11, -5.07, 3.77]}, "end, those over 0.1 Å from the start": {"F258": [0.16, 0.11, -0.01], "Si146": [-0.47, 1.05, 1.17], "Si126": [0.66, -1.44, -1.08], "O209": [-0.55, 2.42, 0.39], "O220": [-1.9, 0.45, 1.5], "O244": [0.55, 0.95, 2.38], "Si133": [0.9, -2.5, 1.29], "Si117": [2.21, 0.0, -2.25], "Si155": [-0.8, 3.27, -1.0], "O211": [3.64, -0.86, 0.83], "Si140": [1.84, 1.78, 2.9], "Si162": [-2.81, 0.28, 2.83], "O234": [-0.01, -3.88, 1.4], "O215": [2.46, -3.08, 1.47], "O197": [-1.91, 0.69, 4.09], "Si107": [2.84, -1.84, -3.63], "O246": [-0.1, -5.08, 3.76]}}, "other_routes_in_r²SCAN": ["Its top lies 1.10 eV under the given one's, and in it Si133–O256 also forms."], "run_times": ["r²SCAN relaxation in our DFT code (257 atoms): 65 s on 16 vCPUs (AMD EPYC).", "r²SCAN single point with a search for lower states in our DFT code, 5 runs (257 atoms): 109 to 859 s each on 16 vCPUs (AMD EPYC, Intel Xeon, Intel Xeon 6975P-C).", "sketches of the reaction's routes from a model of springs: 3 s on 2 vCPUs (AMD EPYC).", "searches for saddles and their ends with a learned potential, and not DFT (257 atoms): 21 s on one shared H100.", "r²SCAN single point in our DFT code, 2 runs (257 atoms): 44 to 73 s each on 16 vCPUs (Intel Xeon).", "r²SCAN relaxation of a reaction's end in our DFT code, 5 runs (257 atoms): 67 to 175 s each on 16 vCPUs (AMD EPYC, Intel Xeon, Intel Xeon 6975P-C).", "r²SCAN elastic band in our DFT code, 2 runs (257 atoms): 582 to 1,208 s each on 16 vCPUs (AMD EPYC).", "HSE06 relaxation in our DFT code (257 atoms): 22 s on one H200.", "HSE06 single point with a search for lower states in our DFT code, 2 runs (257 atoms): 37 s each on one H200.", "HSE06 relaxation of a reaction's end in our DFT code, 2 runs (257 atoms): 549 to 719 s each on 16 vCPUs (Intel Xeon, Intel Xeon Platinum 8488C).", "HSE06 elastic band in our DFT code (257 atoms): 2,730 s on 32 vCPUs (AMD EPYC).", "HSE06 single point with a search for lower states in our DFT code, 3 runs (257 atoms): 35 to 44 s each on one H100.", "HSE06 relaxation of a reaction's end in our DFT code (257 atoms): 14 s on one H200.", "HISS single point with a search for lower states in our DFT code, 3 runs (257 atoms): 50 to 71 s each on one H100.", "HISS single point with a search for lower states in our DFT code, 2 runs (257 atoms): 46 to 47 s each on one H200.", "RPBE single point with a search for lower states in our DFT code, 5 runs (257 atoms): 81 to 221 s each on 16 vCPUs (AMD EPYC, Intel Xeon 6975P-C)."]}